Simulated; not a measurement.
{"formula": "CuInSe2", "space_group": "I-42d", "property": "relaxed structure and ground state", "method": {"name": "PBE", "program": "dft", "in_general": "The crystal is relaxed with density functional theory in a plane-wave PAW code, using PBE, a GGA functional, with spin. DFT starts from a learned potential's guess (PET-MAD or PET-OMat) where that lies near the starting structure, and from the starting structure too where the guess goes far. A few collinear magnetic orders are tried wherever a moment survives, and the relaxation keeps the starting symmetry unless such an order lowers it. All this is at 0 K, for perfectly ordered crystals, without zero-point energy, spin–orbit coupling, a Hubbard U or long-range dispersion forces."}, "structure": {"cell": {"a": 5.867, "c": 11.812}, "sites": [["Cu", "4a", 0, 0, 0], ["In", "4b", 0, 0, 0.5], ["Se", "8d", 0.2184, 0.25, 0.125]], "relaxed_in": "PBE", "starting_structure": "a measured one from the Crystallography Open Database", "before_relaxation": {"space_group": "I-42d", "cell": {"a": 5.784, "c": 11.621}, "sites": [["Cu", "4a", 0, 0, 0], ["In", "4b", 0, 0, 0.5], ["Se", "8d", 0.2274, 0.25, 0.125]]}}, "values": {"volume_Å3_per_atom": 25.42, "density_g_per_cm3": 5.49, "formation_energy_eV_per_atom": -0.437, "band_gap_eV": 0.0, "magnetic_order": "none"}, "measured": ["Measured at 293 K: a = 5.784 Å and c = 11.621 Å (Souilah et al., Journal of Solid State Chemistry, 2010; COD 1563481). The relaxed volume is 4.6% larger. In the measured cell, the relaxed fractional coordinates put every atom within 0.06 Å of its measured place."], "notes_on_the_results": {"notes": ["Relaxed CuInSe₂: space group I-42d, 8 atoms in the primitive cell, 25.42 Å³ per atom, 5.49 g/cm³", "Neighbours: Cu has 4 Se at 2.44 Å [CuSe₄ tetrahedron]. In has 4 Se at 2.66 Å [InSe₄ tetrahedron]. Se has 2 Cu at 2.44 Å and 2 In at 2.66 Å.", "Formation energy: −0.437 eV per atom, from fcc Cu (space group Fm-3m), tetragonal In (space group I4/mmm) and trigonal Se (space group P3_121).", "Magnetism: no moments. No lower state came from starting with parallel spins.", "Band gap (PBE): none, or under 0.05 eV, as the valence and conduction bands touch or nearly do. They are at most 0.01 eV apart, and the search goes no further. The density of states at the Fermi level, averaged over about 0.1 eV, is under 0.02 per eV per atom."]}, "run_times": {"this_calculation": ["PBE single point, 5 runs (8 atoms): from 11 s (432 k-points) to 32 s (147 k-points, spin-polarised, light settings) on 4 vCPUs (Intel Xeon), summing to 90 s.", "PBE relaxation (8 atoms, 200 k-points, 5 steps): 50 s on 4 vCPUs (Intel Xeon).", "PBE single point with band energies, 3 runs (8 atoms, 245 k-points): from 11 s (bands at 3 k-points) to 70 s (bands at 105 k-points) on 4 vCPUs (Intel Xeon), summing to 93 s.", "PBE single point with band energies (8 atoms, 245 k-points, bands at 336 k-points): 49 s on 16 vCPUs (Intel Xeon).", "Together these used 29 vCPU-minutes."]}}